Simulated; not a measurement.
{"formula": "YTiO3", "space_group": "Pnma", "property": "band gap", "method": {"name": "HSE06, without phonons or spin–orbit coupling", "program": "dft", "known_error": "In our tests on seven magnetic oxides of Ti or V, HSE06's gap was 0.9 to 2.2 eV wider than the measured one."}, "notes": ["The least direct gap is taken within one spin.", "HSE06's band edges were sought on its k-mesh, at points where the ground state's bands lie at or near their edges, and where its own levels pointed to a narrower gap. So a place that symmetry doesn't fix is usually taken from those bands, and is only rough.", "HSE06 can hold up moments and open a false gap in a compound that is really a metal, as many with one d electron or a mixed valence are.", "Coordinates of k are in the reciprocal axes of the conventional cell.", "The remaining notes are on the crystal's structure and ground state.", "r²SCAN+U can choose the wrong magnetic order, or give one to a crystal that really has none.", "A U can give moments to a compound with one d electron that really has none, as it does the metal SrVO₃, and VO₂, whose ions really pair."], "caution": "The crystal's structure or ground state is in some doubt; see the notes after the results.", "values": {"band_gap_eV": 2.16, "gap_type": "indirect", "valence_top_at": "near k = (0.37, 0.33, 0)", "conduction_bottom_at": "Γ", "least_direct_gap_eV": 2.22, "least_direct_gap_at": "Γ", "sizes_of_the_largest_moments_within_atomic_spheres_μB": {"Ti": 0.68}}, "measured": ["Measured: band gap 0.6 eV (single crystal, 4 K, absorption onset).", "Measured: band gap 1.0 eV (perovskite, Mott insulator).", "Measured: band gap 1.0 eV (Mott gap, approximate).", "Measured: band gap 1.0 eV (orthorhombic perovskite, Mott gap).", "Measured: ordered moment 0.77 μB (powder, for Ti, low temperature, neutron diffraction)."], "structure": {"cell": {"a": 5.725, "b": 7.613, "c": 5.332}, "sites": [["Y", "4c", 0.0749, 0.25, 0.4768], ["Ti", "4a", 0, 0, 0], ["O", "4c", 0.4553, 0.25, 0.625], ["O", "8d", 0.1894, 0.5585, 0.6903]], "relaxed_in": "r²SCAN+U (U = 1.4 eV on Ti)", "starting_structure": "a measured one from the Crystallography Open Database"}, "ground_state": {"method": "r²SCAN+U", "program": "dft", "energy_above_hull_meV_per_atom": 0, "band_gap_eV": 1.2, "magnetic_order": "ferromagnetic"}, "notes_on_the_results": {"notes": ["Both edges belong to the majority spin.", "The remaining notes are on the crystal's structure and ground state.", "Learned potentials relaxed some other structures of this formula and put them higher, and DFT didn't calculate them, so one may still be lower."]}, "run_times": {"this_property": ["HSE06 single point with band energies (20 atoms, 36 k-points, bands at 2 k-points, spin-polarised): 2.9 min on 16 vCPUs (AMD EPYC)."]}}